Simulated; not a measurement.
{"formula": "BaMgBiF", "space_group": "P4/nmm", "property": "surface energy and band edges", "of": {"face": "(1 0 1)", "termination": "Ba, with MgF at 0.57 Å beneath it as cut"}, "method": {"name": "r²SCAN+rVV10 on a slab, with HSE06 for the band edges that are marked so", "program": "dft", "known_error": "In our tests on ten faces, ionisation energies were on average 0.4 eV off in HSE06 and 0.8 in r²SCAN, and up to 1.1 and 1.7 too low (MgO), and seven faces' affinities 0.3 and 0.4 eV off on average, and up to 0.9 and 1.2; the surface energy is untested."}, "notes": ["The band edges are the crystal's own, and leave out the face's states in the gap.", "The cut breaks 8.0 Ba–Bi (3.74 Å), 4.0 Ba–F (2.67 Å) and 4.0 Mg–Bi (2.94 Å) bonds per nm², besides 4.0 Mg–Mg (3.29 Å) contacts, for the two new faces together.", "The slab is bare and stoichiometric. A learned potential (PET-OMat) chose its cut and starting positions, from which r²SCAN+rVV10 relaxed it, with its middle held. A reconstruction may have been missed.", "The remaining notes are on the crystal's structure and ground state.", "Without spin–orbit coupling, the gap in r²SCAN+rVV10 of a compound of Pb, Bi or Po can be far wider than the real one, as it is in PbTe and Bi₂Te₃.", "With spin–orbit coupling a gap in r²SCAN+rVV10 is usually too narrow, so it needn't be nearer the real one than the gap without."], "caution": "Some of these results are doubtful; see the notes after them.", "structure": {"origin_choice": 2, "cell": {"a": 4.656, "c": 9.748}, "sites": [["Ba", "2c", 0.25, 0.25, 0.3655], ["Mg", "2a", 0.75, 0.25, 0], ["Bi", "2c", 0.25, 0.25, 0.8156], ["F", "2b", 0.75, 0.25, 0.5]], "relaxed_in": "r²SCAN+rVV10", "starting_structure": "a calculated one, made by putting other elements into a structure from the Materials Project or the Crystallography Open Database and relaxing it with the learned potential PET-OMat", "slab": {"atoms": 40, "thickness_A": 21.0, "surface_cell": {"a": 4.66, "b": 10.8, "gamma": 90.0}}}, "values": {"surface_energy_J_per_m2": 0.66, "ionisation_energy_eV": 2.9, "electron_affinity_eV": 1.55, "ionisation_energy_hse06_eV": 2.96, "electron_affinity_hse06_eV": 1.47, "gap_at_face_eV": 1.15, "filled_surface_states_above_valence_top_eV": 0.19, "tensile_surface_stress_averaged_over_directions_N_per_m": 0.1, "outer_atoms_move_out_from_slab_middle_A": {"Ba": -0.34}}, "ground_state": {"method": "r²SCAN+rVV10", "program": "dft", "energy_above_hull_meV_per_atom": 0, "magnetic_order": "none"}, "notes_on_the_results": {"notes": ["Those differ slightly, which adds to the error of any difference between the runs, and can by itself fail a check.", "The values leave out spin–orbit coupling, which takes the crystal's gap from 1.35 to 0.79 eV, and can move both band edges.", "Another cut of this face gives 0.71 J/m²."]}, "run_times": {"this_property": ["The learned potential PET-OMat, first guess at the structure, which DFT may not use (8 atoms): 7 s on 4 vCPUs (AMD EPYC).", "The learned potential PET-OMat, screening and relaxations of candidate slabs, 4 runs (at most 128 atoms): from 25 s (1 face) to 3.3 min (12 faces) on 16 vCPUs (AMD EPYC), summing to 5.2 min.", "r²SCAN+rVV10 relaxation in a fixed cell, 8 runs (8 k-points, cell with vacuum): from 18 s (24 atoms, 5 steps) to 49 s (40 atoms, 6 steps) on 16 vCPUs (AMD EPYC), summing to 4.2 min.", "r²SCAN+rVV10 single point, 9 runs: from 13 s (24 atoms, 10 k-points, cell with vacuum) to 30 s (48 atoms, 10 k-points, cell with vacuum) on 16 vCPUs (AMD EPYC), summing to 2.9 min.", "r²SCAN+rVV10 single point, 8 runs: from 8 s (8 atoms, 90 k-points) to 33 s (24 atoms, 6 k-points, cell with vacuum) on 4 vCPUs (AMD EPYC), summing to 2.5 min.", "r²SCAN+rVV10 single point with band energies, 4 runs (bands at 18 k-points, cell with vacuum): from 32 s (40 atoms, 15 k-points) to 70 s (40 atoms, 10 k-points) on 16 vCPUs (AMD EPYC), summing to 3.3 min.", "r²SCAN+rVV10 single point with band energies, 2 runs (8 atoms, bands at 1 k-point): 7 s (75 k-points) and 8 s (64 k-points) on 4 vCPUs (AMD EPYC).", "HSE06 single point (8 atoms, 64 k-points): 16 s on 16 vCPUs (AMD EPYC).", "HSE06 single point, 4 runs (cell with vacuum): from 28 s to 47 s (both of those: 24 atoms, 6 k-points) on 16 vCPUs (AMD EPYC), summing to 2.4 min.", "r²SCAN+rVV10 single point, 2 runs (48 atoms, cell with vacuum): 2.2 min (16 k-points) and 3.8 min (81 k-points) on 16 vCPUs (AMD EPYC).", "Together these used 6.7 vCPU-hours.", "These runs were for 5 cuts of its faces together."]}}